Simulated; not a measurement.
{"formula": "Sr3In2Al2", "space_group": "Immm", "property": "orbital make-up of the electronic states", "method": {"name": "r²SCAN, with Löwdin's projections of the states", "program": "our DFT code", "known_error": "In our tests on 61 crystals, our DFT code and VASP agreed within 0.05 eV on a centre and 1 point on a share nine times in ten, but another choice of orbitals often changes a share by 10 to 60% of itself, and typically moves a centre by 0.1 eV, or by 0.3 for an early metal's d and 0.7 for a metal's p."}, "notes": ["Our DFT code projects the states on free atoms' orbitals, made orthogonal by Löwdin's method, and our own script averages over energy, so counts and shares are approximate.", "A shell's centre is the mean energy of the middle 80% of its filled states, over all its element's atoms, and its marks are the means around their 10% and 90% points. Its count includes its share of the bonds, so a formally empty shell has one too.", "Energies are from the Fermi level, and states are counted down to −17 eV. A shell may have gaps between its marks, so its centre is a mean and needn't be a level. Weight in a distant band can pull a mark far out, and the centre too.", "Densities of states are of both spins, and are converged to about 5%, except beside narrow peaks and in dips. Those at the Fermi level are averaged over about 0.1 eV, so beside a steep edge they take in its tail.", "The rest of the states lies in shells that aren't named, such as most elements' outer s, or in no orbital, as between the atoms. Most metals' empty p shells aren't projected on, so their neighbours' counts and shares take in part of that weight.", "The empty d shell of Sr is projected on for the shares, and not for the counts.", "The d shell of Sr is wide enough to take in part of the neighbours' states, so its weight at the Fermi level can be too high.", "These states are calculated without spin–orbit coupling, which would split In 5p."], "values": {"filled_shells": {"In 5s": {"electrons_per_atom": 1.4, "centre_eV": -5.3, "lower_mark_eV": -6.9, "upper_mark_eV": -2.2}, "In 5p": {"electrons_per_atom": 2.9, "centre_eV": -1.28, "lower_mark_eV": -3.9, "upper_mark_eV": -0.2}, "Al 3p": {"electrons_per_atom": 2.6, "centre_eV": -1.89, "lower_mark_eV": -5.4, "upper_mark_eV": -0.2}}, "states_at_the_fermi_level_per_eV_per_atom": 0.61, "mean_states_per_eV_per_atom_in_ranges_from_the_fermi_level": {"−1.5 to 0 eV": 0.71, "−0.3 to 0 eV": 0.77, "0 to 0.3 eV": 0.49, "0 to 1.5 eV": 0.51}, "shares_at_the_fermi_level_percent": {"Sr 4d": 35, "In 5p": 33, "Al 3p": 28, "the rest": 4}, "states_at_the_fermi_level_per_eV_per_atom_of_its_element": {"Sr 4d": 0.5, "In 5s": 0.01, "In 5p": 0.71, "Al 3p": 0.6}}, "structure": {"cell": {"a": 4.774, "b": 4.692, "c": 20.385}, "sites": [["Sr", "2a", 0, 0, 0], ["Sr", "4j", 0.5, 0, 0.3154], ["In", "4j", 0.5, 0, 0.1355], ["Al", "4i", 0, 0, 0.4368]], "relaxed_in": "r²SCAN", "starting_structure": "a calculated one from the Alexandria database"}, "ground_state": {"method": "r²SCAN", "program": "our DFT code", "energy_above_hull_meV_per_atom": 28, "magnetic_order": "none"}, "notes_on_the_results": {"notes": ["Within 1.5 eV of the Fermi level the density of states, per eV and atom and averaged over about 0.1 eV, is highest (1.00) at −0.55 eV. It stays above half of that from −1.68 to +0.13 eV, which reaches beyond those 1.5 eV. Within 1.5 eV of the Fermi level it is lowest (0.35) at +0.70 eV."]}, "run_times": {"this_property": ["Our DFT code, r²SCAN single point with density of states, 2 runs (7 atoms, 8×8×8 k-mesh, 14×14×14 k-mesh for the density of states): 42 to 44 s each on 16 vCPUs (Intel Xeon).", "Of these, the runs added for the analysis of the shells (methods run: r²SCAN) used 11 vCPU-minutes.", "Of these, the runs added for the analysis of the Fermi level (methods run: r²SCAN) used 12 vCPU-minutes.", "A calculation may also rest on runs that weren't added for it."]}}